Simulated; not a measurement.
{"defect": "interstitial H", "place": "2.3 Å into the GaN from interface 1, the Ga face, (0001), of GaN under Si₃N₄", "stack": "Si₃N₄ on the polar faces of GaN", "series": ["interstitial H in a stack of Si₃N₄ on the polar faces of GaN, by its depth at interface 1, the Ga face, (0001), of GaN under Si₃N₄"], "model": "The clean cell has 292 atoms and is 11.5 × 11.5 Å in the plane. It repeats 12 Å of GaN and 11 Å of amorphous Si₃N₄, with no vacuum. In the plane the GaN has r²SCAN's lattice constant (a = 3.184 Å). The film is one small network of about 3.0 g/cm³, which stands in for the glass. 10% of its atoms are H, which its band edges and permittivity leave out. Interface 1 has 13 Ga–N bonds to the film. Interface 2 has seven N–Si bonds to the film, with three threefold N atoms left unbonded to it. Both faces' bonding was chosen by counting electrons, to fill every bond and to offset the crystal's polarisation. In r²SCAN the highest filled level, which lies mostly on N in the film, is 0.4 eV over the channel's valence edge. The cell has one twofold N atom, five fourfold N atoms and one fivefold Si atom. The cell is one of 48 networks that were annealed by switching bonds under a model of springs, with 21 H atoms on chosen sorts of site. The learned potential PET-MAD relaxed the lowest, and r²SCAN chose among eight for a low energy, a clean gap, a small field in the channel and a usual density. The cell was aged until 47 anneals and pushes with PET-MAD proposed nothing that r²SCAN put 0.01 eV lower. r²SCAN then relaxed its atoms and its period. A real interface has many local structures, and this is only one.", "method": "Plane-wave PAW DFT in our DFT code, with waves that fade out about a cutoff of 510 eV and end at 561, the one k-point (¼, ¼, ¼) and 0.01 eV of Gaussian smearing. The meta-GGA r²SCAN and the screened hybrid HSE06 each relaxed all the atoms, at a fixed lattice. The learned potential PET-MAD, which knows no charge, relaxed 70 starts near this site and proposed 32 forms. Rough neutral single points, and then the relaxed states' orbitals, suggested which charges could be stable with the Fermi level between about 0.0 and 4.8 eV on HSE06's scale below. No charge past ±4 was tried, nor past ±2 in a cell that differs from the clean one only by an O atom or an added H. r²SCAN relaxed the likeliest forms, and some that were built by rule, with the charge +1, 0 or −1. In each charge that it held, it also relaxed any new form among the lowest two that another learned potential found from those forms and 32 or more distortions. That search had two rounds, whose starts and forms are counted together, repeats included. The second had more and other distortions, and handed up to twice as many forms to r²SCAN. HSE06 relaxed the lowest of them and further starts, with the charge +1, 0 or −1. Each charge's lowest state was then solved again, in every functional, with a free spin and a search for lower electronic states. A charge counts only if it stays at the defect. Its periodic images are removed by this study's own solution of Komsa and Pasquarello's model, with a Gaussian charge and a fitted dipole between layers of calculated permittivity, lined up at the far atoms. As a check, HSE06 relaxed each state again in a cell of twice the area, without that search. A layer's band edges are calculated apart, in the same functional on a k-mesh, and lined up by the potential at its inner atoms. They are the bulk material's, and lack a thin layer's confinement, though a monolayer's are those of the lone sheet. A crystal's have r²SCAN's shift from spin–orbit coupling, which nothing else has, and a glass's lie in the tails of its bands. No energy has vibrations or temperature.", "known_errors": "Against 10 measured levels of dangling bonds at Si and SiC under SiO₂, HSE06 was 0.58 eV off on average (28% of the gap). That failed our check, as it did no better between like cases than predicting no change. On Si its +1/0 levels were on average 0.31 eV too low (28%), and its 0/−1 levels 0.13 eV too high (12%). On SiC those of a C adatom over a second-layer C, which may not be the measured centre, were 2.01 eV too high (62%). On the hollow site, which was tried afterwards, its +1/0 level was 0.43 eV too low (13%), and its 0/−1 level 0.92 eV too high (28%). Against 46 measured levels of main-group defects in bulk crystals, placed in the middle of such stacks' channels, HSE06 gave a value for 43, and was 0.13 eV off on average (7% of the gap). That missed our marks, but beat predicting no change between like cases. Against 24 measured levels of transition metals placed likewise, HSE06 was 0.18 eV off on average (13% of the gap). That passed our check. Against 9 measured levels in insulators, which are less surely assigned, HSE06 gave a value for 7, and was 0.54 eV off on average (8% of the insulator's calculated gap), mostly too low. That missed our marks, but beat predicting no change between like cases. Against 36 measured valence offsets at insulators, HSE06 was 0.73 eV off on average (36% of their size), mostly too low. That missed our marks, but beat predicting no change between like cases. HSE06's isotropic hyperfine couplings were a median of 22% from 9 measured ones. That missed our marks, but beat predicting no change between like cases. This stack's HSE06 barrier for holes from amorphous Si₃N₄ into GaN, at its (0001) face, is 0.10 eV (23%) over the median of 4 laboratories' measurements, which span 1.6 eV. This stack's HSE06 barrier for holes from GaN into amorphous Si₃N₄, at its (000-1) face, is 0.51 eV (11% of the latter layer's calculated gap) under the median of 2 laboratories' measurements. At the nitride's K centre (a dangling bond on Si with three N behind it), HSE06 had the neutral's spin on that Si, as measured, at 6 of 6 sites, and the measured negative U at 2 of 6 sites (with no value at 1). The mean of its two levels was 1.22 eV too low (27% of the gap). This is no independent check. A 4×4 k-mesh moved r²SCAN's formation energies of seven defects by up to 0.03 eV (about 1%) in a stack on Si that is 12 Å wide, and a Si vacancy's by 0.18 eV (about 5%) in one of 11 Å. The search for forms had one round unless the method says two, and it can miss a lower one, above all in a glass. After one round, a harder search put some charge over 0.1 eV lower in r²SCAN in 18 of 70 random defects, by 0.55 eV on average (19% of those formation energies) and up to 1.3. After two, a third round did so in 8 of 50 others, by 0.47 eV on average (23% of those formation energies) and up to 1.0. A state with fewer than two unpaired electrons had our DFT code's light search for lower electronic states, and its standard one lowered none of 180 such states. In 139 defects, VASP's r²SCAN levels on the same structures differed by 0.02 eV on average (0.8% of the first layer's HSE06 gap).", "notes": ["In HSE06 the valence band of amorphous Si₃N₄ reaches into the gap of GaN, to 0.54 eV, so a level or a Fermi level under that lies in that band.", "At a level outside the gap of GaN, one of the two charges would in time give its carrier to those bands. It stays at the defect here, since this thin cell's gap is wider or its own atoms hold it."], "conventions": "Edges, levels and orbitals count from each functional's own valence edge of GaN, where that layer comes nearest to the defect. A formation energy has the Fermi level there, and exchanges atoms with H₂ molecules. Atoms keep their numbers in the clean stack. The near atoms' places count from the defect's centre, with z across the layers. Each is at its periodic image nearest that, so a bond may cross the cell's edge. An IAO charge is an atom's charge in our DFT code's intrinsic atomic orbitals. A distortion includes any shift of whole layers against each other, which so small a cell can exaggerate.", "band_edges_eV": {"HSE06": {"GaN": {"valence": 0.0, "conduction": 3.21}, "amorphous Si₃N₄": {"valence": 0.54, "conduction": 4.99}}, "HISS": {"GaN": {"valence": 0.0, "conduction": 4.06}, "amorphous Si₃N₄": {"valence": 0.44, "conduction": 5.72}}, "TASK": {"GaN": {"valence": 0.0, "conduction": 3.11}, "amorphous Si₃N₄": {"valence": 0.63, "conduction": 5.14}}, "r²SCAN": {"GaN": {"valence": 0.0, "conduction": 2.36}, "amorphous Si₃N₄": {"valence": 0.6, "conduction": 4.15}}, "G₀W₀ from HSE06, in the bulk crystal, on HSE06's scale, with no like correction to the defect's levels": {"known_error": "G₀W₀'s edges aren't shown to be better than the hybrids'. It has no vertex terms or vibrations, its gap of Si is 1.41 eV, or 26% over the 1.12 measured at room temperature, and a start from r²SCAN made seven crystals' gaps 6 to 15% narrower.", "GaN": {"valence": -0.8, "conduction": 3.11}}}, "lowest held charges as the Fermi level rises through the gap of GaN": {"HSE06": ["+1", "−1"], "HISS": ["+1", "−1"], "TASK": ["+1", "−1"], "r²SCAN": ["+1", "−1"]}, "charge_transition_levels": [{"charges": "+1/0", "against GaN": {"over the conduction edge": ["HSE06", "HISS", "TASK", "r²SCAN"]}, "in_HSE06": {"both_charges_can_be_the_lowest": false, "mass_weighted_distortion_angstrom_root_u": 8.1, "note": "The two charges differ in their bonds, so the distortion and any relaxation energy include that rebonding, which may have a barrier.", "from the edges of GaN, eV": {"under_conduction": -0.55}, "from the edges of amorphous Si₃N₄, eV": {"over_valence": 3.22, "under_conduction": 1.23}}}, {"charges": "+1/−1", "eV": {"HSE06": 2.82, "HISS": 3.3, "TASK": 2.39, "r²SCAN": 2.21}, "against GaN": {"in the gap": ["HSE06", "HISS", "TASK", "r²SCAN"]}, "in_HSE06": {"both_charges_can_be_the_lowest": true, "mass_weighted_distortion_angstrom_root_u": 8.5, "note": "The two charges differ in their bonds, so the distortion and any relaxation energy include that rebonding, which may have a barrier.", "from the edges of GaN, eV": {"over_valence": 2.82, "under_conduction": 0.39}, "from the edges of amorphous Si₃N₄, eV": {"over_valence": 2.28, "under_conduction": 2.17}, "eV in a cell of twice the area": 2.82}}, {"charges": "0/−1", "against GaN": {"in the gap": ["HSE06", "HISS", "TASK", "r²SCAN"]}, "in_HSE06": {"both_charges_can_be_the_lowest": false, "mass_weighted_distortion_angstrom_root_u": 2.1, "from the edges of GaN, eV": {"under_conduction": 1.33}, "from the edges of amorphous Si₃N₄, eV": {"under_conduction": 3.1}, "at the fixed atoms of charge 0": {"vertical_level_eV": 2.94, "relaxation_energy_eV": 1.05}, "at the fixed atoms of charge −1": {"vertical_level_eV": 1.03, "relaxation_energy_eV": 0.85}, "eV in a cell of twice the area": 1.87}}], "charge_states": [{"charge": "+1", "formation_energy_eV": {"HSE06": -0.8, "HISS": -1.23, "r²SCAN": -0.2}, "in_HSE06": {"net_spin_moment_mu_B": 0, "atoms": [{"atom": "H293", "bonds_angstrom": {"N130": 1.008}, "iao_charge": 0.26}, {"atom": "N130", "bonds_angstrom": {"H293": 1.008, "Ga148": 1.937, "Ga145": 1.943, "Ga115": 1.945}, "bond_angles_degrees": [93.7, 103.6, 112.6, 114.2, 114.3, 116.5], "iao_charge": -0.81, "iao_charge_in_the_clean_stack": -0.87}, {"atom": "Ga146", "bonds_angstrom": {"N243": 1.837, "N128": 1.877, "N133": 1.937}, "bond_angles_degrees": [110.9, 115.1, 133.4], "iao_charge": 0.89, "iao_charge_in_the_clean_stack": 0.86}], "new_bonds_angstrom": {"N130–H293": 1.01}, "broken_bonds_angstrom": {"N130–Ga146": 2.92}, "largest_move_of_a_host_atom_angstrom": {"within 5 Å": 0.75, "beyond": 0.07}, "included_correction_for_periodic_images_eV": 0.11, "near_atoms_angstrom": {"Ga120": [1.68, 0.49, -0.86], "Ga119": [-1.42, 1.22, -0.97], "N135": [1.67, 0.54, 1.18], "N133": [-0.59, -1.83, 0.94], "N134": [-1.44, 1.26, 1.01], "Ga118": [-0.54, -1.86, -1.0], "N105": [0.35, 1.72, -1.58], "N104": [1.23, -1.29, -1.57], "Ga149": [1.2, -1.3, 1.6], "Ga147": [-1.89, -0.5, 1.54], "N102": [-1.86, -0.56, -1.6], "Ga150": [0.27, 1.82, 1.72], "N123": [2.53, -2.54, 0.91], "Ga114": [0.79, 3.5, -0.96], "N129": [0.76, 3.53, 0.98], "Ga108": [2.56, -2.58, -1.02], "Ga146": [-1.51, -3.19, 1.96], "H293": [-0.12, -4.18, 0.91], "N243": [-0.77, -3.38, 3.63], "N130": [0.5, -4.96, 0.8], "Ga148": [2.18, -4.32, 1.52], "Ga115": [0.39, -4.93, -1.14], "Ga145": [-0.54, 4.82, 1.56], "N128": [-2.78, -4.18, 0.99]}}, "change of HSE06's formation energy in a cell of twice the area, eV": 0.0, "higher_forms_without_the_electronic_search": {"HSE06": [{"eV_higher": 0.15, "net_spin_moment_mu_B": 0, "new_bonds_angstrom": {"N133–H293": 1.02, "Ga149–H293": 1.92}, "broken_bonds_angstrom": {"N133–Ga149": 2.67}}], "r²SCAN": [{"eV_higher": 0.13, "net_spin_moment_mu_B": 0, "new_bonds_angstrom": {"N133–H293": 1.02, "Ga149–H293": 1.9}, "broken_bonds_angstrom": {"N133–Ga149": 2.7}}, {"eV_higher": 0.21, "net_spin_moment_mu_B": 0, "new_bonds_angstrom": {"N123–H293": 1.01}, "broken_bonds_angstrom": {"N123–Ga149": 2.78}}, {"eV_higher": 0.24, "net_spin_moment_mu_B": 0, "new_bonds_angstrom": {"N133–H293": 1.03}}]}}, {"charge": "0", "in_HSE06": {"net_spin_moment_mu_B": 1, "atoms": [{"atom": "H293", "bonds_angstrom": {"Ga120": 1.949}, "iao_charge": 0.05}], "new_bonds_angstrom": {"Ga120–H293": 1.95}, "largest_move_of_a_host_atom_angstrom": {"within 5 Å": 0.05, "beyond": 0.02}, "hirshfeld_spins": {"H293": 0.35, "N135": 0.07, "N133": 0.07, "N134": 0.06}, "hyperfine_couplings_MHz": [{"atom": "H293", "isotope": "H-1", "isotropic": 1162.3, "principal_values": [1159.1, 1163.6, 1164.2]}, {"atom": "Ga120", "isotope": "Ga-69", "isotropic": -151.6, "principal_values": [-159.3, -159.1, -136.3]}, {"atom": "N135", "isotope": "N-14", "isotropic": 19.0, "principal_values": [15.3, 15.3, 26.5]}, {"atom": "N133", "isotope": "N-14", "isotropic": 18.0, "principal_values": [14.2, 14.2, 25.6]}], "localised_orbitals": [{"eV": 2.77, "spin": "down", "filling": 0.0, "share_on_the_near_atoms": 0.79, "largest_shares": {"H293": 0.42, "N135": 0.06}}], "included_correction_for_periodic_images_eV": 0.0, "near_atoms_angstrom": {"H293": [0.0, 0.0, 0.0], "Ga120": [1.67, 0.5, -0.87], "N133": [-0.51, -1.81, 0.91], "Ga119": [-1.4, 1.22, -0.96], "Ga118": [-0.52, -1.82, -1.03], "N134": [-1.44, 1.23, 1.04], "N135": [1.72, 0.58, 1.21], "Ga149": [1.24, -1.28, 1.6], "N105": [0.36, 1.77, -1.6], "N104": [1.27, -1.29, -1.62], "Ga147": [-1.86, -0.59, 1.57], "N102": [-1.87, -0.55, -1.63], "Ga150": [0.28, 1.83, 1.74], "N123": [2.56, -2.54, 0.92], "Ga114": [0.79, 3.54, -0.95], "N129": [0.77, 3.54, 0.99], "Ga108": [2.57, -2.58, -1.01]}}, "change of HSE06's formation energy in a cell of twice the area, eV": 0.0}, {"charge": "−1", "formation_energy_eV": {"HSE06": 4.84, "HISS": 5.38, "r²SCAN": 4.23}, "in_HSE06": {"net_spin_moment_mu_B": 0, "atoms": [{"atom": "H293", "bonds_angstrom": {"Ga120": 1.698, "Ga119": 1.909}, "bond_angles_degrees": [109.1], "iao_charge": -0.23}], "new_bonds_angstrom": {"Ga119–H293": 1.91}, "largest_move_of_a_host_atom_angstrom": {"within 5 Å": 0.16, "beyond": 0.05}, "localised_orbitals": [{"eV": 1.33, "spin": "both", "filling": 1.0, "share_on_the_near_atoms": 0.81, "largest_shares": {"H293": 0.34, "N105": 0.09, "N104": 0.08, "N135": 0.08}}], "included_correction_for_periodic_images_eV": 0.11, "near_atoms_angstrom": {"H293": [0.03, 0.04, -0.19], "Ga120": [1.54, 0.47, -0.85], "Ga119": [-1.32, 1.18, -0.92], "Ga118": [-0.49, -1.75, -0.99], "N133": [-0.52, -1.85, 0.94], "N134": [-1.46, 1.25, 1.07], "N135": [1.76, 0.6, 1.3], "Ga149": [1.23, -1.25, 1.6], "Ga147": [-1.84, -0.58, 1.56], "N104": [1.29, -1.68], "Ga150": [0.29, 1.81, 1.71], "N105": [0.37, 1.85, -1.68], "N102": [-1.89, -0.56, -1.65], "N123": [2.56, -2.53, 0.91], "N129": [0.77, 3.54, 0.98], "Ga114": [0.79, 3.56, -0.97], "Ga108": [2.58, -2.58, -1.02]}}, "change of HSE06's formation energy in a cell of twice the area, eV": -0.01, "higher_forms_without_the_electronic_search": {"HSE06": [{"eV_higher": 0.08, "net_spin_moment_mu_B": 0, "new_bonds_angstrom": {"Ga107–H293": 1.77, "Ga114–H293": 1.86, "Ga115–H293": 1.93}}], "r²SCAN": [{"eV_higher": 0.08, "net_spin_moment_mu_B": 0, "new_bonds_angstrom": {"Ga107–H293": 1.76, "Ga114–H293": 1.86, "Ga115–H293": 1.92}}, {"eV_higher": 0.16, "net_spin_moment_mu_B": 0, "new_bonds_angstrom": {"Ga107–H293": 1.73, "Ga108–H293": 1.92, "Ga110–H293": 1.87}}, {"eV_higher": 0.24, "net_spin_moment_mu_B": 0, "new_bonds_angstrom": {"Ga112–H293": 1.77, "Ga113–H293": 1.83, "Ga115–H293": 1.85}}, {"eV_higher": 0.41, "net_spin_moment_mu_B": 0, "new_bonds_angstrom": {"Ga108–H293": 1.79, "Ga115–H293": 1.82, "Ga118–H293": 1.81}}, {"eV_higher": 0.57, "net_spin_moment_mu_B": 0, "new_bonds_angstrom": {"N135–H293": 1.04, "Ga142–Ga150": 2.5}, "broken_bonds_angstrom": {"N134–Ga150": 3.1, "N135–Ga142": 2.95}}, {"eV_higher": 0.75, "net_spin_moment_mu_B": 0, "new_bonds_angstrom": {"N123–H293": 1.02, "Ga149–Ga150": 2.35}, "broken_bonds_angstrom": {"N123–Ga149": 3.25, "N135–Ga150": 3.05}}, {"eV_higher": 1.19, "net_spin_moment_mu_B": 0, "new_bonds_angstrom": {"Ga146–H293": 1.74, "Ga148–H293": 1.76, "Ga149–H293": 1.75}}]}}], "agreement_of_the_functionals": {"formation_energies_of_one_sign": "3 of 3"}, "run_times": ["r²SCAN relaxation in our DFT code, 26 runs (292 to 293 atoms): 60 to 863 s each on 16 vCPUs (AMD EPYC, Intel Xeon, Intel Xeon 6975P-C).", "search of the defect's forms with the learned potential PET-MAD, 2 runs (293 atoms): 434 to 555 s each on 16 vCPUs (Intel Xeon).", "r²SCAN single point with a search for lower states in our DFT code, 4 runs (292 to 293 atoms): 124 to 930 s each on 16 vCPUs (AMD EPYC, Intel Xeon).", "r²SCAN rough single points on the proposed forms in our DFT code, 4 runs (293 atoms): 160 to 275 s each on 16 vCPUs (AMD EPYC, Intel Xeon, Intel Xeon 6975P-C).", "relaxations with a learned potential, and not DFT, 6 runs (293 atoms): 9 to 14 s each on one shared H100.", "HSE06 relaxation in our DFT code, 5 runs (292 to 293 atoms): 397 to 1,058 s each on 16 vCPUs (AMD EPYC, Intel Xeon).", "HSE06 single point with a search for lower states in our DFT code, 4 runs (292 to 293 atoms): 599 to 937 s each on 32 vCPUs (AMD EPYC).", "HSE06 relaxation in our DFT code (293 atoms): 890 s on 32 vCPUs (Intel Xeon).", "HISS single point with a search for lower states in our DFT code, 3 runs (293 atoms): 52 to 53 s each on one H100.", "HISS single point with a search for lower states in our DFT code (292 atoms): 620 s on 32 vCPUs (AMD EPYC).", "TASK single point with a search for lower states in our DFT code, 3 runs (293 atoms): 13 to 17 s each on one H100.", "TASK single point with a search for lower states in our DFT code (292 atoms): 135 s on 16 vCPUs (AMD EPYC).", "HSE06 single point with a search for lower states in our DFT code, 2 runs (293 atoms): 39 to 40 s each on one H100.", "HSE06 relaxation in our DFT code, 4 runs (584 to 585 atoms): 44 to 74 s each on one H100."]}